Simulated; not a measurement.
{"fragment": "O3", "formula": "O3", "covered_by": "hfac*, 3 in the cell, or 1.9 a nm²", "abbreviations": {"hfac": "hexafluoroacetylacetonate, C5HO2F6"}, "face": "Ir(111)", "about": "Part of a network of reactions for the thermal atomic layer deposition of Ir on itself. The slab was cut from the crystal at rev-vdW-DF2's lattice (a = 3.859 Å), and is 11.1 Å thick, with its lowest 67% of atoms held. In rev-vdW-DF2's tests of this slab with Cl, CO and an adatom, a finer k-mesh than the energies' moved an energy of adsorption by up to 0.02 eV (1.0%), a wider cell (where the site was the same) by 0.05 eV (2.3%), and more held layers by 0.06 eV (2.9%), where the percentages are of those energies' mean size.", "method": "Plane-wave PAW DFT in our DFT code. rev-vdW-DF2 made the structures and vibrations, from starts that learned potentials proposed, and r²SCAN+rVV10, optB88-vdW and RPBE are single points on those structures. optB88-vdW is close kin to rev-vdW-DF2, so their agreement shows little. RPBE has no dispersion, so it binds large fragments too weakly, to the slab and to each other. A star marks what is adsorbed. Energies are electronic, with no zero-point energy unless they say so. PET-MAD ran with D3 dispersion. The slab is Ir150, with its lowest 100 atoms held, in a cell of 1.61 nm² by 30 Å, with a dipole correction. Its k-mesh is 2×2 shifted for structures and 3×3 shifted for energies, which are extrapolated from a Gaussian smearing of 0.2 eV. Each energy had a search for lower electronic states. rev-vdW-DF2's also tested for a magnet, and the other methods have spin only where it found one. In a bond or a structure the slab's atoms are marked (s) and the layer's (l), and z is from the slab's highest atom under the layer alone. Atoms count as bonded within 1.22 times the sum of their covalent radii plus 0.1 Å, and hollows of different stacking aren't told apart. Wavenumbers are with the slab held still, so by the reduced mass the stretch of a bond to one of its atoms is too low, by up to about half where that atom is much the lighter. The layer is held still too, so the stretch of a heavy atom's bond to one of its light atoms can be several times too low. The layer's copies are spectators, and whatever the equation names is added to them. Every structure has that same count, which stay whole on the slab but are arranged anew, and its energy is taken against the layer alone, as its own search arranged it, which needn't be the lowest way. What is added can squeeze the spectators into the rest of a small cell, which can cost more than on a wide face at this coverage. Only a metal atom that is added, bare or in a complex, may bond to spectators, and not if one of its ligands is their like. Any other bond to one counts as another species, and so as another step. Whether such a layer would form, or last at a process's temperature, isn't tested here.", "the_layer_alone_in_rev-vdW-DF2": {"copies_by_their_bonds": {"C to 1 Ir (×2); O to 1 Ir (×2)": 3}}, "known_errors": ["Against 9 binding energies of H, O and small molecules on Ru, Rh and Ir, derived from measurements, the mean absolute error was 0.33 eV (29% of the mean size) in rev-vdW-DF2, 0.49 (43%) in r²SCAN+rVV10, 0.33 (29%) in optB88-vdW and 0.29 (25%) in RPBE. In rev-vdW-DF2, all of them were too strong. RPBE's error is mostly that of NH₃ and two alkanes, which it binds too weakly or not at all. In rev-vdW-DF2, 7 differences between them of over 0.2 eV (0.61 on average) were 25% off, and 100% had the right sign. So rev-vdW-DF2 missed our pass mark (0.2 eV and 25%, with differences under 50% off and 85% right in sign). Trends between faces are barely tested. No measured case had a halogen, a precursor or a large ligand, or was on Mo or a compound.", "That check is of clean faces. Among spectators only two values were checked, water's binding among O on Ru and CO's barrier to burning among O on Rh (with 0.44 of a layer, against the measured 0.5), and the mean absolute error was 0.18 eV (20% of the mean size) in rev-vdW-DF2, 0.33 (37%) in r²SCAN+rVV10, 0.18 (21%) in optB88-vdW and 0.27 (30%) in RPBE. These are too few for a pass.", "A lower arrangement may exist. A fragment that is no step's reactant has seldom had such a start.", "Of 161 random states and tops on covered faces, a search twice as long from another seed found one lower by over 0.1 eV for 29 (18%), by 1.12 eV at most, and only a higher one for 25. It found one for 1 of the 2 that had none.", "In 14 random cases with no spin in the narrower cells, VASP's r²SCAN+rVV10 gave the saddles' heights over their two ends within 0.008 eV of this program's on average (1.0% of their mean size), and 0.04 eV at worst."], "search": "The learned potential PET-MAD relaxed 56 starts, and then 32 changes to the lowest. The starts brought the free molecule down onto the layer or into a hole in it, or took its poses from the clean face, so a lower form may lie behind a barrier. Some were set aside, as it broke up (20 starts); it bonded to a spectator (1 start). Another learned potential relaxed the lowest again. DFT relaxed 4 of the proposed structures.", "reaction": "O3(g) → O3*", "its_energy_eV": {"covered": {"rev-vdW-DF2": -2.51, "r²SCAN+rVV10": -3.03, "optB88-vdW": -2.6, "RPBE": -1.08, "range": "1.95 eV, 85% of their mean size (0.52 eV without RPBE)", "signs": "agree"}, "clean": {"rev-vdW-DF2": -2.67, "r²SCAN+rVV10": -3.07, "optB88-vdW": -2.73, "RPBE": -1.75}}, "rise_from_the_clean_face_eV": {"rev-vdW-DF2": 0.17, "r²SCAN+rVV10": 0.04, "optB88-vdW": 0.13, "RPBE": 0.67, "range": "0.63 eV, 250% of their mean size (0.13 eV without RPBE)", "signs": "agree"}, "entrance": "PET-MAD pressed the molecule through the layer onto the slab and lifted it off in several ways, and DFT relaxed only the highest point of the lowest one or two, with the height of its centre held and springs that keep its bonds from stretching far, which can raise it. A point whose layer then moved by over 0.8 Å is passed over, so the easiest way in may be lower. It lay 6.9 Å from the slab, and at -0.07 eV against the free molecule in rev-vdW-DF2. So no clear barrier over the gas was seen, but the potential may hide one further in.", "in_rev-vdW-DF2": {"bonded": "O to 1 Ir (×2)", "bonded_on_the_clean_face": "O to 2 Ir; O to 1 Ir", "bonds_to_the_slab_Å": {"O1–Ir(s)": [1.98], "O3–Ir(s)": [1.98]}, "own_bonds_Å": {"O1–O2": 1.44, "O2–O3": 1.45}, "bader_charge_e": -0.79, "bader_charges_e": {"O1": -0.37, "O2": -0.04, "O3": -0.39}, "work_function_eV": {"the_layer_alone": 6.14, "with_it": 6.22}, "wavenumbers_cm-1": "42i 68 165 206 314 445 521 562 724", "to_the_nearest_spectators_Å": ["O3–H(l) 2.37", "O1–O(l) 2.89", "O2–F(l) 3.80"], "structure_Å": "O1 0.00 0.00 1.91; O2 -0.08 -1.41 2.19; O3 1.22 -1.99 1.91; Ir(s) 0.07 0.29 -0.05; Ir(s) 1.50 -2.10 -0.05; H(l) 2.26 -4.01 2.57; O(l) 1.27 2.59 1.99; F(l) -3.80 -1.96 2.71"}, "notes": ["Some of the clean face's values are from a cell of another width."], "doubts": ["Some of these results are doubtful; see the notes after them."], "notes_on_the_results": {"doubts": ["In rev-vdW-DF2 3 of 4 starts of O3* didn't stay as they were. The lowest of those became O2* + O*, 2.02 eV below the given state, which may be short-lived.", "On PET-MAD 21 of 56 starts of O3* broke up, so it may split where it reaches the slab, as most of those starts put it in a ready hole in the layer. Its state is only the lowest that stayed whole.", "In rev-vdW-DF2 1 of 2 starts of O3* on the clean face didn't stay as they were. The lowest of those became O2* + O*, 2.06 eV below the given state, which may be short-lived.", "On PET-MAD 43 of 48 starts of O3* on the clean face broke up, so it may split as it lands. Its state is only the lowest that stayed whole."]}, "run_times": ["a search for a fragment's layers with the learned potential PET-MAD (234 atoms): 5,997 s on 16 vCPUs (AMD EPYC).", "anneals by molecular dynamics, and relaxations with a learned potential, and not DFT (192 atoms): 169 s on one shared H100.", "relaxations with a learned potential, and not DFT, 2 runs (192 to 195 atoms): 2 to 3 s each on one shared H100.", "rev-vdW-DF2 relaxation of a slab in our DFT code, 9 runs (192 to 195 atoms): 341 to 953 s each on 16 vCPUs (AMD EPYC).", "a run of our DFT code that needed more memory, 4 runs (192 to 195 atoms): 425 to 999 s each on 16 vCPUs (AMD EPYC, Intel Xeon).", "a run of our DFT code that needed more memory, 2 runs (192 to 195 atoms): 1,140 to 1,212 s each on 32 vCPUs (AMD EPYC).", "rev-vdW-DF2 single point on a slab in our DFT code, with a search for lower electronic states, 2 runs (192 to 195 atoms): 964 to 1,584 s each on 60 vCPUs (AMD EPYC, Intel Xeon).", "a search for a fragment's poses with the learned potential PET-MAD (153 atoms): 1,527 s on 16 vCPUs (Intel Xeon).", "a search for a fragment's poses among spectators with the learned potential PET-MAD (195 atoms): 1,815 s on 16 vCPUs (AMD EPYC).", "rev-vdW-DF2 single point on a slab in our DFT code, with a search for lower electronic states, 2 runs (192 to 195 atoms): 1,040 to 1,171 s each on 32 vCPUs (AMD EPYC).", "r²SCAN+rVV10 single point on a slab in our DFT code, with a search for lower electronic states, 4 runs (192 to 195 atoms): 1,039 to 2,584 s each on 16 vCPUs (AMD EPYC, Intel Xeon).", "optB88-vdW single point on a slab in our DFT code, with a search for lower electronic states, 4 runs (192 to 195 atoms): 357 to 1,021 s each on 16 vCPUs (AMD EPYC, Intel Xeon).", "RPBE single point on a slab in our DFT code, with a search for lower electronic states, 4 runs (192 to 195 atoms): 222 to 304 s each on 16 vCPUs (AMD EPYC, Intel Xeon).", "rev-vdW-DF2 single point on a slab in our DFT code, with a search for lower electronic states, 2 runs (192 atoms): 143 to 203 s each on 16 vCPUs (AMD EPYC).", "rev-vdW-DF2 force constants of an adsorbate by finite differences in our DFT code (195 atoms): 1,165 s on 16 vCPUs (AMD EPYC).", "rev-vdW-DF2 relaxation with a molecule's height held in our DFT code, with the learned potential PET-MAD choosing the steps, 2 runs (195 atoms): 279 to 438 s each on 16 vCPUs (AMD EPYC)."]}